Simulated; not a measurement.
{"material": "amorphous Ni₈₀Al₁₄P₆", "nominal_atomic_percent": {"Al": 14.0, "Ni": 80.0, "P": 6.0}, "how_its_cells_were_made": "The learned potential PET-MAD-S 1.6 cooled 6 melts of about 100 atoms (starting temperature 1700 to 1800 K) at 19 to 180 K/ps, with its pressure corrected to DFT's, to 45% of their starting temperature, and then to 300 K in a few ps. VASP, in r²SCAN at one k-point, with collinear spin from a ferromagnetic start, then relaxed each glass's atoms and volume at 0 K. So fast a quench leaves more disorder than a real glass has, and the composition may really crystallise or unmix.", "cell": "Number 1 of 6. One cell's values scatter about the glass's.", "atoms_in_the_cell": {"Al": 14, "Ni": 80, "P": 6}, "structure": {"method": "A learned potential's quench, relaxed in r²SCAN by VASP.", "cubic_cell_side_angstrom": 10.35, "positions_angstrom": {"Al": [[9.81, 1.92, 7.22], [1.21, 1.69, 3.54], [5.55, 2.77, 5.04], [9.58, 1.08, 1.0], [7.73, 7.82, 6.57], [7.33, 7.45, 1.28], [8.38, 4.08, 8.2], [4.89, 8.98, 7.06], [3.84, 2.39, 1.14], [0.55, 5.78, 3.25], [7.22, 10.18, 10.25], [2.19, 4.71, 6.9], [1.9, 8.78, 6.49], [7.81, 2.98, 3.21]], "Ni": [[3.03, 6.15, 3.06], [9.14, 6.45, 8.02], [8.17, 3.08, 0.56], [1.7, 7.56, 9.92], [1.24, 7.71, 1.88], [4.62, 0.49, 4.88], [6.12, 3.85, 1.41], [5.49, 8.49, 9.8], [3.32, 0.53, 7.04], [9.88, 8.78, 7.04], [2.91, 9.6, 0.82], [3.31, 0.68, 2.72], [10.09, 2.43, 9.52], [9.23, 10.34, 8.91], [3.82, 4.82, 0.91], [2.76, 1.1, 9.49], [4.47, 4.18, 3.18], [7.36, 7.04, 4.07], [7.96, 5.5, 10.15], [3.29, 2.52, 4.41], [9.79, 2.47, 4.82], [9.36, 7.54, 2.88], [8.26, 5.25, 2.21], [3.38, 7.01, 7.14], [0.86, 8.41, 4.26], [1.67, 2.8, 8.18], [7.85, 2.85, 5.97], [5.96, 1.93, 0.07], [10.13, 3.28, 2.35], [9.84, 6.79, 5.45], [9.12, 4.68, 4.38], [0.25, 4.8, 9.02], [5.67, 6.66, 6.14], [5.79, 5.93, 2.22], [4.55, 5.23, 8.04], [9.23, 9.11, 0.99], [1.33, 4.05, 4.67], [1.46, 5.54, 1.04], [5.98, 1.0, 6.71], [0.87, 9.93, 2.38], [9.29, 0.62, 3.37], [7.16, 0.97, 4.46], [8.88, 8.95, 4.77], [1.57, 1.47, 1.19], [0.17, 0.19, 5.46], [3.86, 2.85, 6.82], [6.59, 4.78, 4.39], [5.59, 6.1, 10.26], [3.88, 8.1, 5.03], [1.63, 2.01, 6.01], [6.76, 6.19, 8.19], [3.09, 9.1, 8.72], [2.51, 5.4, 9.17], [7.38, 1.05, 1.88], [4.06, 4.91, 5.45], [7.62, 1.81, 8.49], [6.31, 9.06, 5.1], [6.98, 9.59, 7.97], [1.01, 6.79, 7.6], [3.72, 7.33, 1.07], [7.97, 7.98, 9.41], [2.94, 8.72, 3.01], [6.12, 4.1, 6.9], [1.11, 0.31, 7.88], [7.6, 9.24, 2.83], [5.42, 2.0, 2.83], [3.83, 3.31, 9.28], [2.38, 10.32, 4.77], [9.8, 6.81, 0.45], [0.91, 9.93, 10.15], [7.94, 5.45, 6.2], [5.29, 8.2, 2.77], [4.96, 0.32, 8.92], [2.25, 3.75, 2.49], [1.77, 3.45, 0.1], [8.31, 0.29, 6.41], [1.94, 6.46, 5.23], [6.3, 4.02, 9.37], [10.15, 4.35, 6.57], [5.11, 10.31, 1.12]], "P": [[5.46, 2.36, 8.25], [9.82, 4.55, 0.65], [5.73, 10.24, 3.18], [3.88, 7.08, 9.26], [4.98, 6.42, 4.12], [10.15, 8.28, 9.13]]}}, "density": {"method": "The volume that VASP's r²SCAN gave after the learned potential's quench.", "known_error": "Against 31 measured amorphous metals it was 3% high on average, and its root-mean-square error in a change was 9%.", "g_per_cm3": 7.88}}